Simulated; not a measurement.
{"formula": "Li3Y2PuS6", "space_group": "C2/m", "property": "electric field gradients and quadrupole couplings", "method": {"name": "r²SCAN", "program": "dft", "known_error": "In our tests on 74 crystals, none a known magnet or with a U, 83 quadrupole couplings lay typically 10% from the measured ones, but small ones can be far off, and in four salts with nearly degenerate d orbitals Fe's Mössbauer splittings were mostly 1.6 to 3 times too large."}, "notes": ["The gradients are for atoms at rest. Vzz is the tensor's principal value of largest size. A coupling is the size of eQVzz/h, for the isotope's tabulated quadrupole moment Q (Stone, IAEA, INDC(NDS)-0833, 2021). A site's number counts its element's sites in the structure's order.", "Spin–orbit coupling is left out, which can move the gradients at and beside Pu. In our tests it moved some heavy elements' by next to nothing, and Bi's in Bi₂Se₃ by over half.", "The gradients are those of the magnetic state, whose order, uneven filling of the orbitals or slight distortion can give a site a gradient or an asymmetry that the structure's symmetry forbids. Where it makes a site's atoms differ, the largest is given. An NQR line leaves out the hyperfine field of that order, which would split it.", "The remaining notes are on the crystal's structure and ground state.", "A partly filled 5f shell has several states in r²SCAN, and a calculation can end in one that is up to 0.1 eV per atom above the lowest, with another gap and another ranking of the magnetic orders.", "r²SCAN puts the filled 5f levels of plutonium too high and the empty ones too low, so the real gap may be much wider than r²SCAN's.", "With spin–orbit coupling a gap in r²SCAN is usually too narrow, so it needn't be nearer the real one than the gap without.", "r²SCAN can choose the wrong magnetic order, or give one to a crystal that really has none."], "caution": "Some of these results are doubtful; see the notes after them.", "structure": {"cell": {"a": 6.848, "b": 11.825, "c": 6.571, "beta": 110.21}, "sites": [["Li", "2a", 0, 0, 0], ["Li", "4g", 0, 0.3296, 0], ["Y", "4h", 0, 0.1663, 0.5], ["Pu", "2d", 0, 0.5, 0.5], ["S", "4i", 0.2444, 0, 0.7512], ["S", "8j", 0.2472, 0.1693, 0.2498]], "relaxed_in": "r²SCAN", "starting_structure": "a calculated one from the Alexandria database"}, "values": {"sites": {"Li1": {"Vzz_1e21_V_per_m2": 0.031, "asymmetry": 0.81, "Vzz_axis": "at 76° to its shortest bond (to S)", "isotope": "7Li", "quadrupole_coupling_size_MHz": 0.03, "highest_NQR_line_MHz": 0.016}, "Li2": {"Vzz_1e21_V_per_m2": 0.026, "asymmetry": 0.08, "Vzz_axis": "at 62° to its shortest bond (to S)", "isotope": "7Li", "quadrupole_coupling_size_MHz": 0.025, "highest_NQR_line_MHz": 0.013}, "Y": {"Vzz_1e21_V_per_m2": 1.16, "asymmetry": 0.07}, "Pu": {"Vzz_1e21_V_per_m2": null}, "S1": {"Vzz_1e21_V_per_m2": -0.72, "asymmetry": 0.84, "isotope": "33S", "quadrupole_coupling_size_MHz": 1.21, "highest_NQR_line_MHz": 0.67}, "S2": {"Vzz_1e21_V_per_m2": 0.39, "asymmetry": 0.13, "isotope": "33S", "quadrupole_coupling_size_MHz": 0.654, "highest_NQR_line_MHz": 0.328}}}, "ground_state": {"method": "r²SCAN", "program": "dft", "energy_above_hull_meV_per_atom": 6, "magnetic_order": "ferromagnetic", "kind_of_order_is_decided_in_this_method": false}, "notes_on_the_results": {"notes": ["In 10²¹ V/m², Vzz comes out as +12.2 (asymmetry 0.41) at Pu. That isn't given as a value, since the f shell may be partly filled, and this calculation can't be relied on for which of its orbitals are filled.", "Where the asymmetry is near 1, Vzz's sign and axis say little.", "The remaining notes are on the crystal's structure and ground state.", "The ground state's moments on plutonium are the spins alone, without the orbital moments that spin–orbit coupling brings. The real moments on plutonium, and their order, may be quite different, or they may vanish.", "The magnetic order is undecided, since the lowest states are too close to rank with confidence."]}, "run_times": {"this_property": ["r²SCAN single point with electric field gradients (12 atoms, 192 k-points, spin-polarised): 77 s on 16 vCPUs (Intel Xeon)."]}}